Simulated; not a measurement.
{"formula": "HfP2S8", "space_group": "C2/m", "property": "Bader charges", "method": {"name": "r²SCAN+rVV10, with Bader's analysis of the density", "program": "our DFT code", "known_error": "In our tests on over 100 crystals, our DFT code's and VASP's mean charges of an element differed by 0.01 e in the median, and by about 0.3 e at most, in perchlorates, where our DFT code's match a calculation with all the electrons."}, "notes": ["Sites are numbered by element in the order of the structure's list, and are given only where an element's atoms differ by 0.05 e or more.", "A Bader charge is not an oxidation state: in a salt it's usually smaller, and in an alloy it also counts how the atoms share the space.", "Our own script averages the atoms' charges, and gives any maximum of the density on a bond between two like atoms of a non-metal or metalloid to those atoms.", "The values leave out spin–orbit coupling."], "caution": "The crystal's structure or ground state is in some doubt; see the notes after the results.", "structure": {"cell": {"a": 9.257, "b": 10.051, "c": 5.706, "beta": 94.97}, "sites": [["Hf", "2a", 0, 0, 0], ["P", "4i", 0.2213, 0, 0.436], ["S", "4i", 0.2383, 0, 0.7901], ["S", "4i", 0.439, 0, 0.3355], ["S", "8j", 0.1253, 0.1649, 0.2822]], "relaxed_in": "r²SCAN+rVV10", "starting_structure": "a calculated one from the Alexandria database"}, "values": {"mean_charges_e": {"Hf": 2.26, "P": 1.52, "S": -0.66}, "charges_of_unlike_sites_e": {"S1": -0.85, "S2": -0.24, "S3": -0.78}, "mean_basin_volumes_Å3": {"Hf": 12.4, "P": 10.3, "S": 28.8}}, "ground_state": {"method": "r²SCAN+rVV10", "program": "our DFT code", "energy_above_hull_meV_per_atom": 89, "magnetic_order": "none"}, "notes_on_the_results": {"notes": ["The remaining notes are on the crystal's structure and ground state.", "Another structure of this formula, one built by analogy with a form of NbP₂S₈, in space group P-4n2, lies 86 meV per atom below the crystal.", "At its size, the gap in r²SCAN+rVV10 is typically 20 to 40% too narrow, by our tests, and can be under half the real one."]}, "run_times": {"this_property": ["Our DFT code, r²SCAN+rVV10 single point with Bader charges (11 atoms, 160 k-points): 10 s on 16 vCPUs (AMD EPYC)."]}}